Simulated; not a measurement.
{"formula": "MgCd4Se5", "space_group": "I-4", "property": "point defect", "of": {"defect": "interstitial H"}, "method": {"name": "DD-RSH-CAM supercell at one k-point, with the atoms held where r²SCAN+rVV10 left them after a search in PBEsol, and corrected for its size", "program": "VASP 6.6.1, with our DFT code for the band gap and the permittivities, and pydefect 0.10.1 for the correction", "known_error": "Hydrogen's levels were 0.13 eV from measured ones on average in eight semiconductors."}, "notes": ["Charges from +1 to −1 were calculated, in a supercell of 50 atoms whose images lie 9.6 Å apart. There, at one mean-value k-point, away from Γ, VASP relaxed eleven defect structures with PBEsol, and then, with r²SCAN+rVV10, the best at each charge that the defect held. A relaxation stops, often at its first step in the second functional, once it is predicted to gain under 4 meV more in the first or 8 meV in the second, and that gain is counted. One that runs out of steps may have up to 50 meV left. The size correction (after Kumagai and Oba) uses a static permittivity of 9.0.", "Only its likeliest places were calculated, so a lower one may have been missed. Only the nearest neighbours are listed, so longer bonds may be left out.", "The remaining notes are on the crystal's structure and ground state.", "The gap in r²SCAN+rVV10 is typically 20 to 30% too narrow, by our tests."], "values": {"host_band_gap_eV": 2.51, "stable_charges": [1, -1], "transition_levels": [{"charges": "+1/-1", "above_valence_band_eV": 2.19, "below_conduction_band_eV": 0.32}]}, "structure": {"cell": {"a": 9.589, "c": 6.065}, "sites": [["Mg", "2a", 0, 0, 0], ["Cd", "8g", 0.1003, 0.2984, 0.5008], ["Se", "2c", 0, 0.5, 0.25], ["Se", "8g", 0.0973, 0.8044, 0.757]], "relaxed_in": "r²SCAN+rVV10", "starting_structure": "a calculated one, made by putting other elements into a structure from the Materials Project or the Crystallography Open Database and relaxing it with the learned potential PET-OMat"}, "ground_state": {"method": "r²SCAN+rVV10", "program": "our DFT code", "energy_above_hull_meV_per_atom": 6, "magnetic_order": "none"}, "notes_on_the_results": {"notes": ["VASP then ran DD-RSH-CAM on three of the defect's structures and on the perfect cell, with the atoms held. Those are the states that were stable in r²SCAN or might become so, and the hybrid hasn't tested any other charge. The valence-band top is the perfect cell's highest level, moved by r²SCAN's step from its k-point to the true top, and the gap of 2.5 eV is DD-RSH-CAM's by our DFT code. DD-RSH-CAM's share of exact exchange falls from 100% at short range to 17% at long range, which is the inverse of the crystal's electronic permittivity, and is half way between at 0.4 Å.", "As the Fermi level rises through the gap, the defect's charge goes from +1 to −1. (+1/−1) lies 2.19 eV above the valence-band top and 0.32 eV below the conduction-band bottom. It takes more than one electron at once (negative U), and there the charge 0 lies 0.29 eV higher by a hydrogen-like estimate.", "Counting from the valence-band top, the study from r²SCAN+rVV10's energies, in HSE06's gap of 1.9 eV, has (+1/−1) at 1.65 eV. That puts (+1/−1) 0.29 eV below HSE06's conduction-band bottom.", "At a charge of +1, it has 1 Se at 1.49 Å, and one Cd atom has moved 0.7 Å away from it. At a charge of −1, it has 1 Mg at 2.00 Å and 1 Cd at 2.00 Å."]}, "run_times": {"this_property": ["Our DFT code, r²SCAN DFPT permittivity and Born charges with their ground state (10 atoms, 96 k-points, 8×8×8 k-mesh for the density and further k-points of its own for the field's response): 1.8 min on 16 vCPUs (AMD EPYC).", "Our DFT code, RPA@r²SCAN dielectric matrix at one q-point with its ground state (10 atoms, 3 k-points, 1,163 empty bands, 150 eV screening cutoff): 73 s on 16 vCPUs (AMD EPYC).", "Our DFT code, DD-RSH-CAM single point (10 atoms, 81 k-points): 98 s on 16 vCPUs (Intel Xeon 6975P-C).", "Our DFT code, r²SCAN single point, 2 runs (10 atoms): 7 s (32 k-points) and 14 s (160 k-points) on 4 vCPUs (AMD EPYC).", "Our DFT code, r²SCAN single point with band energies, 2 runs (10 atoms, 32 k-points): 7 s (bands at 3 k-points) and 23 s (bands at 45 k-points) on 4 vCPUs (AMD EPYC).", "Our DFT code, HSE06 single point (10 atoms, 45 k-points): 44 s on 16 vCPUs (Intel Xeon).", "Our DFT code, r²SCAN single point with band energies (10 atoms, 81 k-points, bands at 4 k-points): 11 s on 4 vCPUs (AMD EPYC).", "Our DFT code, r²SCAN DFPT Γ-point phonons, permittivity and Born charges with their ground state (10 atoms, 48 k-points, 192-point k-mesh for the density and further k-points of its own for the field's response): 6.6 min on 4 vCPUs (Intel Xeon Platinum 8488C).", "pydefect, finite-size charge corrections, 16 runs: 2 to 4 s each on 4 vCPUs, summing to 37 s.", "Its runs, timed or not, include those on the perfect crystal, and the semilocal search for the defect's structures."]}}